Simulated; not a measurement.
{"formula": "ReCl3", "space_group": "R-3m", "property": "relaxed structure and ground state", "method": {"name": "rev-vdW-DF2", "program": "VASP 6.6.1", "in_general": "The crystal is relaxed with density functional theory in VASP, a plane-wave PAW code, using rev-vdW-DF2, a nonlocal van der Waals functional, with spin. DFT starts from a learned potential's guess (PET-MAD or PET-OMat) where that lies near the starting structure, and from the starting structure too where the guess goes far. A few collinear magnetic orders are tried wherever a moment survives, and the relaxation keeps the starting symmetry unless such an order lowers it. All this is at 0 K, for perfectly ordered crystals, without zero-point energy, spin–orbit coupling or a Hubbard U. VASP gives the energies, forces and stresses, and our own optimiser moves the atoms and the cell, with the stress corrected for the finite cutoff."}, "values": {"volume_Å3_per_atom": 25.69, "density_g_per_cm3": 4.73, "formation_energy_eV_per_atom": -0.825, "band_gap_eV": 0.91, "least_direct_gap_eV": 0.94, "magnetic_order": "none"}, "structure": {"cell": {"a": 10.231, "c": 20.405}, "sites": [["Re", "18h", 0.0792, 0.9208, 0.2742], ["Cl", "18h", 0.1056, 0.8944, 0.1657], ["Cl", "18h", 0.1056, 0.8944, 0.3887], ["Cl", "18h", 0.1572, 0.8428, 0.7235]], "relaxed_in": "rev-vdW-DF2", "starting_structure": "a measured one from the Crystallography Open Database", "before_relaxation": {"space_group": "R-3m", "cell": {"a": 10.33, "c": 20.36}, "sites": [["Re", "18h", 0.0803, 0.9197, 0.2738], ["Cl", "18h", 0.0957, 0.9043, 0.1622], ["Cl", "18h", 0.1041, 0.8959, 0.3898], ["Cl", "18h", 0.1585, 0.8415, 0.7213]]}}, "measured": ["Measured at an unlisted temperature: a = 10.330 Å and c = 20.360 Å (Cotton and Mague, Inorganic Chemistry 3, 1402, 1964; COD 4343759). The relaxed volume is 1.7% smaller. In the measured cell, the relaxed fractional coordinates put every atom within 0.20 Å of its measured place."], "notes_on_the_results": {"notes": ["Relaxed ReCl₃: space group R-3m, 24 atoms in the primitive cell, 25.69 Å³ per atom, 4.73 g/cm³", "Neighbours: Re has 5 Cl at 2.26 to 2.63 Å and 2 Re at 2.43 Å. Cl1 has 1 Re at 2.26 Å. Cl2 has 2 Re at 2.38 and 2.63 Å (103° apart). Cl3 has 2 Re at 2.41 Å (61° apart).", "The strongest bonds, judged by their lengths, form layers, and the shortest contact between those is Cl–Cl at 3.51 Å.", "DFT ends in this structure both from the starting structure and from a learned potential's guess.", "Formation energy: −0.825 eV per atom, from hcp Re (space group P6_3/mmc) and Cl₂ molecules.", "Magnetism: no moments. No lower state came from starting with parallel or opposed spins.", "Band gap (rev-vdW-DF2): 0.91 eV, indirect, from a point near k = (0.33, 0.33, 0.33) to the zone-boundary point k = (0, 0, 1.5). The least direct gap is 0.94 eV, at a point near k = (0.26, 0.48, 0.44). Here k is in the reciprocal axes of the conventional cell."]}, "run_times": {"this_calculation": ["VASP, rev-vdW-DF2 single point, 6 runs (24 atoms): from 76 s (9 k-points, spin-polarised, light settings) to 3.7 min (4×4×4 k-mesh) on 32 vCPUs, summing to 14 min.", "The learned potential PET-OMat, finite-difference Hessian to precondition DFT's relaxation, 4 runs (24 atoms): 9 to 10 s each on 4 vCPUs (AMD EPYC), summing to 39 s.", "VASP, rev-vdW-DF2 relaxation, 4 runs (24 atoms): from 4.0 min (3×3×3 k-mesh, 3 steps) to 7.1 min (9 k-points, 6 steps) on 32 vCPUs, summing to 24 min.", "VASP, rev-vdW-DF2 single point with band energies (24 atoms, 50 k-points, bands at 101 k-points): 9.6 min on 32 vCPUs (AMD EPYC).", "Together these used 25 vCPU-hours."]}}